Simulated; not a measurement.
{"formula": "MnRh6Ga5", "space_group": "Cmmm", "property": "electric field gradients and quadrupole couplings", "method": {"name": "r²SCAN", "program": "dft", "known_error": "In our tests on 74 crystals, none a known magnet or with a U, 83 quadrupole couplings lay typically 10% from the measured ones, but small ones can be far off, and in four salts with nearly degenerate d orbitals Fe's Mössbauer splittings were mostly 1.6 to 3 times too large."}, "notes": ["The gradients are for atoms at rest. Vzz is the tensor's principal value of largest size. A coupling is the size of eQVzz/h, for the isotope's tabulated quadrupole moment Q (Stone, IAEA, INDC(NDS)-0833, 2021). A site's number counts its element's sites in the structure's order.", "The gradients are those of the magnetic state, whose order, uneven filling of the orbitals or slight distortion can give a site a gradient or an asymmetry that the structure's symmetry forbids. Where it makes a site's atoms differ, the largest is given. An NQR line leaves out the hyperfine field of that order, which would split it.", "The remaining notes are on the crystal's structure and ground state.", "r²SCAN can give a metal moments that are too large, or that the real one lacks, and can choose the wrong order."], "caution": "Some of these results are doubtful; see the notes after them.", "structure": {"cell": {"a": 4.248, "b": 12.748, "c": 6.016}, "sites": [["Mn", "2a", 0, 0, 0], ["Rh", "4l", 0, 0.5, 0.258], ["Rh", "8n", 0, 0.1697, 0.2515], ["Ga", "2d", 0, 0, 0.5], ["Ga", "4i", 0, 0.3384, 0], ["Ga", "4j", 0, 0.3336, 0.5]], "relaxed_in": "r²SCAN", "starting_structure": "a calculated one from the Alexandria database"}, "values": {"sites": {"Mn": {"Vzz_1e21_V_per_m2": null}, "Rh1": {"Vzz_1e21_V_per_m2": 1.86, "asymmetry": 0.1}, "Rh2": {"Vzz_1e21_V_per_m2": -0.91, "asymmetry": 0.49}, "Ga1": {"Vzz_1e21_V_per_m2": 2.86, "asymmetry": 0.9, "Vzz_axis": "along b", "isotope": "69Ga", "quadrupole_coupling_size_MHz": 11.8, "highest_NQR_line_MHz": 6.66}, "Ga2": {"Vzz_1e21_V_per_m2": 1.38, "asymmetry": 0.18, "Vzz_axis": "along c", "isotope": "69Ga", "quadrupole_coupling_size_MHz": 5.72, "highest_NQR_line_MHz": 2.88}, "Ga3": {"Vzz_1e21_V_per_m2": -0.81, "asymmetry": 0.75, "Vzz_axis": "along b", "isotope": "69Ga", "quadrupole_coupling_size_MHz": 3.34, "highest_NQR_line_MHz": 1.82}}}, "ground_state": {"method": "r²SCAN", "program": "dft", "energy_above_hull_meV_per_atom": 0, "magnetic_order": "ferromagnetic"}, "notes_on_the_results": {"notes": ["In 10²¹ V/m², Vzz comes out as −0.22 (asymmetry 0.12) at Mn. That isn't given as a value, since it changes much with the k-points.", "By Löwdin's projections, Ga1's p orbital along the axis of Vzz holds 0.70 electrons, and the two across it 0.79 each on average; Ga2's p orbital along the axis of Vzz holds 0.71 electrons, and the two across it 0.78 each on average; Ga3's p orbital along the axis of Vzz holds 0.74 electrons, and the two across it 0.73 each on average. These counts move charge from anions to cations, so they compare only between sites with like neighbours, and to about 0.03 electron. In our tests an imbalance of under 0.2 electron followed the gradient poorly.", "At Rh1 and Rh2, a coarser mesh of k-points may change the gradient by up to a quarter, or by 0.04 × 10²¹ V/m² where it is small.", "Where the asymmetry is near 1, Vzz's sign and axis say little."]}, "run_times": {"this_property": ["r²SCAN single point with electric field gradients, 2 runs (12 atoms, spin-polarised): 40 s (540 k-points) and 76 s (1,152 k-points) on 16 vCPUs (AMD EPYC).", "r²SCAN single point (12 atoms, 640 k-points, spin-polarised): 51 s on 16 vCPUs (AMD EPYC).", "Together these used 45 vCPU-minutes."]}}